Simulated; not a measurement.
{"material": "amorphous SiO₂/largely crystalline HfO₂ with an oxide layer of 50% Sm and 50% V", "family": "dipole layers between amorphous silica and largely crystalline hafnia", "design": {"dopant": "Sm", "codopant": "V", "share": 50}, "added_cations_1e14_per_cm2": {"Sm": 3.63, "V": 3.63}, "method": "Learned potentials made this structure. NEP89 quenched the two films, and PET-MAD relaxed them, and then, with every mass set to 25 u, melted the middle of the stack at 5000 K, held it at 3200 K for 4.5 ps, cooled it to 1400 K in 9 ps and then to 100 K, and relaxed it. r²SCAN in our DFT code at 500 eV (PAW, Γ point, dipole correction) then relaxed it for up to 12 steps, towards 0.12 eV/Å. Atoms tagged 0 stayed where the potentials put them, and those tagged 2 moved as one body. The undoped stacks' and crystalline oxides' values were calculated beforehand in our DFT code, with the same PAW files. A threshold shift is the vacuum step of a blank, which is the same stack with a layer of HfO₂, less this stack's. The learned potential is poor for open 4f shells, so it melted Y in place of Sm, and only the DFT relaxation tells the two apart. There Sm is trivalent, with its 4f electrons held in the core, so their levels are left out of the gap.", "check_against_measurements": "This method missed its check: for six elements, differences between mean shifts were 0.32 V off, where 0.25 was allowed and predicting no change gives 0.44. That supports a large change's direction, and not its size. The other quantities are unchecked. No measured shift was compared for Sm. No measured shift was compared for V.", "limits": "There is no silicon channel, gate metal or fixed charge, and the layer was put at the interface by hand. The potentials have no explicit long-range electrostatics. PET-MAD's energies favour large dipoles more than r²SCAN's do, so it probably exaggerates differences between layers. The slab's free faces can set its gap. The melt's height is fixed by an assumed volume for each oxide, which the added thickness mostly repeats.", "note": "This is one small glass. Its step scatters from glass to glass by 0.6 to 1.2 V, depending on the layer, so only the mean of many is a prediction. A state's shares are as our DFT code divides it among the atoms, and another division would give other shares.", "caution": "Some of these results are doubtful; see the notes after them.", "zero_of_the_shifts": "The blank only adds HfO₂ to HfO₂, which should shift nothing, yet its vacuum step lies 0.26 ± 0.05 V from that of the stack with no layer, for an unknown cause. So the zero of these shifts is unsure by about that much, and those from the blank were mostly more negative than the measured ones. This layer's mean shift is negative from the blank and positive from the stack with no layer, so the calculation doesn't show which way it moves a threshold.", "threshold_shift_of_all_cells_V": {"mean": -0.241, "standard_error": 0.066, "cells": 127, "mean_from_the_stack_with_no_layer": 0.026}, "r2SCAN": {"vacuum_step_hafnia_less_silica_eV": -1.04, "slab_gap_eV": 2.39, "highest_filled_state_shares": {"O": 0.94, "Si": 0.0, "Hf": 0.05, "Sm": 0.0, "V": 0.0}, "lowest_empty_state_shares": {"O": 0.28, "Si": 0.0, "Hf": 0.03, "Sm": 0.01, "V": 0.69}, "threshold_shift_V": -0.583, "largest_force_left_eV_per_angstrom": 0.109, "dopants": {"Sm": {"effective_coordination_number": 4.54, "oxygen_bond_angstrom": 2.287, "share_of_its_oxygens_on_Si": 0.33, "share_of_its_oxygens_on_Hf": 0.5}, "V": {"effective_coordination_number": 3.77, "oxygen_bond_angstrom": 1.706, "share_of_its_oxygens_on_Si": 0.19, "share_of_its_oxygens_on_Hf": 0.44}}, "Si_O_Si_bridges": 43, "oxygens_on_one_Si": 10, "O_O_bonds": 0}, "structure_from_the_learned_potentials": {"cell_angstrom": [10.5, 10.5, 30.0], "elements": "O Si O Si O O O Si Si Si Si O O O O O O O Si O O O O O O O O Si Si O O O Si Si Si Si O O O O O Si O Si Si O O Si O O O Si Si Si O O Si O O O O O O O O O O Si Si O O Si O O O O Hf O Hf O Hf O O O O O O O Hf O O O O Hf O Hf Hf Hf Hf Hf O O O O O O O O Hf Hf O O O O O O O O Hf Hf O O Hf O Hf O O Hf O Hf O Hf O O Hf O Hf O Hf Hf O Hf O O O O O O O Sm O O V V O O Sm O Sm V O O O O O V O Sm", "tags": "111000110111011110001100110111010010110011110001111000000001000001000001122112111111121221121221221122221211112111222112122222222112112122121122111111111111111111111111", "positions_angstrom": [[8.536, 4.467, 12.169], [2.978, 2.093, 12.368], [6.406, 2.311, 10.288], [8.991, 2.382, 6.558], [5.299, 9.043, 7.458], [9.316, 6.219, 5.472], [2.122, 1.435, 13.547], [9.621, 1.621, 11.392], [4.609, 7.704, 8.04], [2.123, 4.885, 11.634], [6.066, 1.715, 11.833], [1.857, 9.804, 10.041], [9.418, 9.768, 7.82], [10.26, 2.992, 10.806], [6.926, 5.545, 9.779], [2.811, 6.33, 11.96], [4.36, 5.169, 9.779], [3.86, 3.095, 8.346], [1.38, 1.75, 6.917], [6.755, 5.609, 5.465], [2.859, 3.718, 12.444], [4.954, 7.654, 9.633], [10.026, 8.776, 5.471], [5.055, 3.831, 6.206], [6.67, 2.785, 12.884], [8.666, 1.093, 10.192], [8.08, 2.36, 7.912], [5.533, 6.143, 10.326], [9.85, 4.51, 11.257], [0.088, 0.361, 11.674], [10.437, 7.407, 7.67], [6.53, 0.17, 11.858], [5.292, 5.45, 6.138], [2.692, 6.386, 6.489], [2.526, 0.714, 9.585], [8.342, 5.941, 9.098], [5.746, 6.743, 11.782], [9.592, 5.451, 9.964], [0.071, 2.704, 6.831], [8.96, 0.892, 5.854], [2.019, 4.461, 10.046], [2.988, 0.821, 17.042], [0.588, 5.111, 12.098], [0.637, 9.492, 11.046], [9.948, 10.167, 6.322], [8.339, 5.241, 7.657], [8.464, 3.611, 5.639], [7.453, 1.588, 9.244], [9.094, 1.996, 12.89], [0.951, 8.542, 12.318], [4.522, 1.659, 12.309], [4.161, 2.634, 6.824], [5.199, 0.071, 7.972], [8.218, 5.172, 6.038], [0.951, 0.298, 6.319], [2.693, 2.35, 6.152], [10.4, 7.28, 6.039], [2.547, 5.174, 7.582], [3.906, 0.121, 8.951], [10.11, 8.655, 10.151], [8.208, 7.57, 8.939], [5.4, 6.366, 7.505], [3.919, 6.022, 5.455], [6.625, 0.3, 8.68], [1.715, 1.569, 8.481], [2.52, 1.663, 10.859], [4.995, 1.237, 6.846], [9.597, 8.398, 8.67], [3.162, 4.442, 8.91], [3.12, 7.67, 7.383], [1.366, 6.71, 5.638], [8.136, 3.324, 13.274], [7.391, 2.498, 17.215], [1.846, 9.675, 24.541], [1.847, 6.178, 24.545], [0.165, 2.719, 20.814], [3.877, 4.446, 20.45], [1.844, 2.675, 24.541], [6.715, 9.712, 19.325], [0.05, 6.148, 20.855], [4.164, 0.982, 20.471], [2.895, 4.122, 18.573], [0.459, 0.882, 18.963], [6.971, 0.477, 14.975], [4.995, 8.85, 15.153], [4.251, 4.428, 22.531], [2.883, 9.692, 20.708], [9.5, 4.433, 22.53], [2.996, 7.926, 24.116], [3.043, 0.728, 18.672], [0.221, 9.604, 20.834], [9.504, 7.925, 22.532], [2.896, 8.22, 18.593], [2.993, 0.926, 24.114], [6.772, 0.928, 22.728], [1.449, 2.719, 18.984], [0.41, 9.676, 23.011], [5.661, 6.177, 23.016], [3.942, 7.86, 20.41], [9.366, 7.817, 20.462], [9.497, 0.932, 22.529], [1.526, 4.428, 22.727], [9.537, 9.68, 24.479], [9.535, 2.68, 24.481], [2.928, 6.174, 20.519], [9.539, 6.177, 24.487], [8.336, 0.48, 18.663], [5.41, 6.131, 20.849], [1.58, 9.636, 19.207], [9.37, 4.491, 20.287], [6.776, 4.429, 22.725], [2.811, 2.608, 20.553], [0.065, 8.183, 18.657], [7.889, 4.655, 18.633], [4.247, 0.927, 22.531], [7.098, 6.177, 24.544], [4.288, 9.678, 24.489], [10.442, 3.991, 18.573], [6.665, 2.809, 19.081], [8.242, 0.928, 24.113], [9.756, 1.864, 16.087], [4.288, 6.175, 24.484], [8.247, 7.926, 24.115], [1.531, 7.927, 22.725], [2.993, 4.425, 24.115], [7.094, 2.679, 24.542], [6.778, 7.926, 22.727], [5.657, 2.678, 23.015], [7.097, 9.676, 24.542], [9.44, 0.892, 20.368], [8.341, 3.891, 14.727], [5.659, 9.676, 23.016], [8.192, 2.64, 20.353], [8.192, 9.567, 20.686], [0.408, 2.678, 23.012], [4.662, 3.663, 16.335], [8.245, 4.428, 24.114], [1.522, 0.927, 22.724], [8.232, 0.769, 16.655], [0.41, 6.178, 23.015], [5.378, 2.695, 20.903], [6.476, 6.186, 19.105], [4.253, 7.933, 22.534], [4.284, 2.677, 24.483], [5.419, 9.794, 20.93], [5.686, 0.999, 19.06], [2.157, 9.993, 16.545], [8.069, 6.272, 20.489], [5.57, 8.042, 19.159], [8.985, 4.047, 16.726], [5.124, 6.289, 17.365], [9.465, 6.537, 16.626], [4.017, 4.806, 17.228], [9.366, 8.006, 17.358], [1.969, 2.055, 16.792], [5.363, 4.388, 18.988], [0.888, 0.862, 15.152], [4.416, 0.873, 16.294], [3.484, 7.701, 16.52], [2.449, 7.806, 12.884], [3.608, 8.961, 12.537], [9.407, 9.422, 16.353], [2.336, 7.646, 14.505], [6.538, 9.82, 17.176], [2.843, 5.655, 16.344], [5.669, 10.239, 15.771], [8.01, 7.912, 18.478], [5.484, 8.864, 11.58]]}, "structure_after_r2SCAN": {"cell_angstrom": [10.5, 10.5, 30.0], "elements": "O Si O Si O O O Si Si Si Si O O O O O O O Si O O O O O O O O Si Si O O O Si Si Si Si O O O O O Si O Si Si O O Si O O O Si Si Si O O Si O O O O O O O O O O Si Si O O Si O O O O Hf O Hf O Hf O O O O O O O Hf O O O O Hf O Hf Hf Hf Hf Hf O O O O O O O O Hf Hf O O O O O O O O Hf Hf O O Hf O Hf O O Hf O Hf O Hf O O Hf O Hf O Hf Hf O Hf O O O O O O O Sm O O V V O O Sm O Sm V O O O O O V O Sm", "tags": "111000110111011110001100110111010010110011110001111000000001000001000001122112111111121221121221221122221211112111222112122222222112112122121122111111111111111111111111", "positions_angstrom": [[8.513, 4.452, 12.072], [3.11, 2.002, 12.281], [6.624, 2.341, 10.307], [8.991, 2.382, 6.558], [5.299, 9.043, 7.458], [9.316, 6.219, 5.472], [2.424, 1.178, 13.453], [9.641, 1.568, 11.281], [4.609, 7.704, 8.04], [2.122, 4.755, 11.631], [6.213, 1.713, 11.802], [1.835, 9.78, 10.001], [9.418, 9.768, 7.82], [10.212, 2.957, 10.66], [6.928, 5.541, 9.758], [2.775, 6.227, 11.924], [4.35, 5.149, 9.769], [3.86, 3.095, 8.346], [1.38, 1.75, 6.917], [6.755, 5.609, 5.465], [2.896, 3.615, 12.449], [4.976, 7.623, 9.637], [10.026, 8.776, 5.471], [5.055, 3.831, 6.206], [6.655, 2.796, 12.929], [8.783, 0.94, 10.057], [8.08, 2.36, 7.912], [5.522, 6.133, 10.292], [9.845, 4.458, 11.185], [0.122, 0.344, 11.685], [10.437, 7.407, 7.67], [6.755, 0.203, 11.874], [5.292, 5.45, 6.138], [2.692, 6.386, 6.489], [2.525, 0.686, 9.56], [8.342, 5.941, 9.098], [5.732, 6.549, 11.807], [9.62, 5.477, 9.948], [0.071, 2.704, 6.831], [8.96, 0.892, 5.854], [2.016, 4.39, 10.04], [3.59, 0.412, 16.794], [0.586, 4.946, 12.105], [0.652, 9.473, 11.041], [9.948, 10.167, 6.322], [8.339, 5.241, 7.657], [8.464, 3.611, 5.639], [7.53, 1.53, 9.216], [9.042, 1.979, 12.719], [1.002, 8.568, 12.363], [4.638, 1.603, 12.075], [4.161, 2.634, 6.824], [5.199, 0.071, 7.972], [8.218, 5.172, 6.038], [0.951, 0.298, 6.319], [2.693, 2.35, 6.152], [10.4, 7.28, 6.039], [2.547, 5.174, 7.582], [3.906, 0.121, 8.951], [10.111, 8.621, 10.17], [8.208, 7.57, 8.939], [5.4, 6.366, 7.505], [3.919, 6.022, 5.455], [6.625, 0.3, 8.68], [1.715, 1.569, 8.481], [2.504, 1.644, 10.822], [4.995, 1.237, 6.846], [9.597, 8.398, 8.67], [3.162, 4.442, 8.91], [3.12, 7.67, 7.383], [1.366, 6.71, 5.638], [8.161, 3.306, 13.187], [8.03, 2.047, 16.938], [2.602, 9.18, 24.245], [2.603, 5.682, 24.25], [0.905, 2.222, 20.533], [4.621, 3.958, 20.16], [2.601, 2.179, 24.246], [7.413, 9.205, 19.005], [0.788, 5.663, 20.561], [4.893, 0.492, 20.185], [3.611, 3.645, 18.271], [1.141, 0.406, 18.677], [7.546, 0.224, 14.69], [5.673, 8.597, 14.461], [5.007, 3.932, 22.236], [3.634, 9.23, 20.386], [10.257, 3.937, 22.235], [3.753, 7.43, 23.821], [3.75, 0.339, 18.41], [0.973, 9.111, 20.536], [10.261, 7.429, 22.236], [3.567, 7.676, 18.35], [3.75, 0.43, 23.818], [7.528, 0.432, 22.432], [2.163, 2.242, 18.736], [1.167, 9.18, 22.716], [6.418, 5.681, 22.72], [4.662, 7.368, 20.134], [10.138, 7.337, 20.177], [10.254, 0.436, 22.233], [2.282, 3.932, 22.431], [10.294, 9.184, 24.184], [10.292, 2.184, 24.186], [3.668, 5.674, 20.268], [10.295, 5.681, 24.192], [9.006, -0.008, 18.344], [6.164, 5.629, 20.534], [2.307, 9.168, 18.889], [10.106, 4.015, 20.011], [7.532, 3.933, 22.43], [3.56, 2.136, 20.29], [0.721, 7.781, 18.316], [8.605, 4.143, 18.396], [5.004, 0.431, 22.236], [7.854, 5.681, 24.249], [5.044, 9.182, 24.194], [11.191, 3.55, 18.344], [7.385, 2.328, 18.836], [8.999, 0.432, 23.818], [10.318, 1.408, 15.713], [5.044, 5.679, 24.189], [9.004, 7.431, 23.82], [2.287, 7.431, 22.43], [3.75, 3.929, 23.82], [7.851, 2.183, 24.247], [7.534, 7.43, 22.432], [6.414, 2.183, 22.72], [7.853, 9.18, 24.246], [10.152, 0.39, 20.071], [8.541, 3.825, 14.624], [6.415, 9.18, 22.721], [8.938, 2.13, 20.069], [8.92, 9.05, 20.34], [1.164, 2.182, 22.717], [5.246, 3.181, 15.977], [9.002, 3.932, 23.819], [2.278, 0.431, 22.429], [8.829, 0.347, 16.371], [1.166, 5.682, 22.72], [6.132, 2.215, 20.602], [7.185, 5.696, 18.776], [5.009, 7.437, 22.239], [5.041, 2.181, 24.188], [6.173, 9.295, 20.629], [6.4, 0.5, 18.756], [2.804, 9.501, 16.484], [8.807, 5.852, 20.122], [6.244, 7.549, 18.826], [9.71, 3.625, 16.409], [5.856, 5.772, 17.02], [10.216, 6.147, 16.271], [4.697, 4.333, 16.914], [10.039, 7.597, 17.005], [2.521, 1.578, 16.56], [6.069, 3.896, 18.648], [1.365, 0.074, 14.923], [4.964, 0.425, 15.938], [4.211, 7.288, 16.239], [2.519, 7.737, 12.775], [3.635, 8.864, 12.294], [10.06, 9.033, 15.982], [2.615, 7.62, 14.417], [7.062, 9.326, 16.773], [3.523, 5.249, 16.05], [6.274, 9.898, 15.386], [8.641, 7.452, 18.026], [5.812, 8.728, 12.075]]}, "notes_on_the_results": {"known_limit": "Where our DFT code holds a lanthanide's 4f shell in the core, it uses pslibrary's PAW files with an added f projector. That projector was set by agreement with VASP, so a repeat in VASP isn't wholly independent. "}, "run_times": ["melt and quench of 2 cells with the learned potential PET-MAD, 64 runs (168 atoms): 2,203 to 5,305 s each on 4 vCPUs (AMD EPYC, Intel Xeon).", "r²SCAN relaxation in our DFT code, 128 runs (168 atoms): 153 to 782 s each on 16 vCPUs (AMD EPYC, Intel Xeon).", "HSE06 single point in our DFT code, 4 runs (168 atoms): 536 to 917 s each on 16 vCPUs (AMD EPYC)."]}